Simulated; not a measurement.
{"material": "amorphous Ta₀.₈Ba₀.₂O₂.₂ on 4H-SiC", "family": "amorphous insulators on GaN and silicon carbide", "design": {"channel": "4H-SiC", "host": "Ta", "guest": "Ba", "share": 0.2, "nitrogen": 0}, "what": "one periodic stack of amorphous Ta₀.₈Ba₀.₂O₂.₂ and 4H-SiC(0001), with two interfaces", "formula": "Ba6Ta24C120H24O78Si120", "method": "Quenched from the melt with the learned potential PET-MAD, and partly relaxed in r²SCAN with the channel's inner planes held. The barriers use this stack's line-up, HSE06 edges for the channel, and dielectric-dependent PBE0 edges for the vibrating glass. The channel is two mirrored halves, whose backs are capped with hydrogen and face each other across a gap.", "check_against_measurements": {"summary": "Barriers for holes were compared with 18 photoemission values from three groups, mostly of simple oxides on GaN. A change of insulator within one group's values was 0.63 eV off, against 1.03 eV for predicting no change, but among the metal oxides alone it was hardly better than predicting no change. Barriers for electrons failed the same check (1.6 eV off, no better than no change), and oxynitrides, the interface's own dipole and the other properties are unchecked.", "properties": {"barrier for holes": {"bar": "missed, with an error in a change of 0.63 eV, where 0.5 was allowed and predicting no change gives 1.03", "least_change_taken_as_resolved": "0.65 eV"}}, "failed": {"barrier for electrons": "an error in a change of 1.63 eV, against a bar of 0.50 and 1.60 for predicting no change"}}, "known_limit": "Against 12 measured cases on GaN and SiC, ten of this method's conduction edges were within about 0.8 eV, as often high as low. MgO's was about 3 eV too low, and that of an oxide of Al and Ti 1.5 eV too high. So a change in the barrier for electrons between insulators was no better than predicting none.", "caveats": ["By our own rule, a cell is partly crystallised if its cations' strongest Bragg peak is over half a perfect crystal's. Glassy ones have 0.15 to 0.4 of it, and some lie between.", "The hybrid's gaps of these glasses can miss those of real films by about 2 eV either way. Silica's is 9.9 eV against a measured 8.9 (Afanas'ev and Stesmans, 2000), and MgO's barriers on GaN are 2.3 eV for holes and 0.1 for electrons, against a measured 1.2 and 2.8 (Supardan and colleagues, 2019)."], "quench_ps": 13.8, "partly_crystallised": false, "strongest_bragg_peak_of_the_cations": 0.276, "barriers_ev": {"electrons": 1.049, "holes": 1.516}, "r2scan_gap_at_one_k_point_ev": 1.609, "largest_force_left_ev_angstrom": 0.321, "structure_from_learned_potential": {"lattice_angstrom": [[9.228, 5.328, 0.0], [-9.228, 5.328, 0.0], [0.0, 0.0, 47.687]], "sites_fractional": [["Si", 0.9955, 0.5017, 0.5754], ["Si", 0.1652, 0.8367, 0.5744], ["Si", 0.9988, 0.0032, 0.574], ["Si", 0.1657, 0.337, 0.577], ["Si", 0.333, 0.6727, 0.5749], ["Si", 0.3312, 0.1687, 0.5771], ["Si", 0.4995, 0.505, 0.5751], ["Si", 0.6657, 0.835, 0.5742], ["Si", 0.5, 0.0037, 0.5741], ["Si", 0.6663, 0.3356, 0.575], ["Si", 0.8292, 0.6679, 0.574], ["Si", 0.8335, 0.1689, 0.5738], ["C", 0.1637, 0.668, 0.5622], ["C", 0.3324, 0.0021, 0.5618], ["C", 0.1653, 0.1693, 0.5623], ["C", 0.3326, 0.5041, 0.5623], ["C", 0.5006, 0.8365, 0.5612], ["C", 0.4992, 0.3363, 0.5627], ["C", 0.6655, 0.6697, 0.5609], ["C", 0.832, 0.0014, 0.5611], ["C", 0.6667, 0.1697, 0.5615], ["C", 0.8313, 0.5025, 0.5613], ["C", 0.9976, 0.8351, 0.5614], ["C", 0.9986, 0.3368, 0.562], ["Si", 0.166, 0.6666, 0.5222], ["Si", 0.333, 0.0005, 0.5222], ["Si", 0.1667, 0.1674, 0.5226], ["Si", 0.333, 0.5004, 0.5225], ["Si", 0.5, 0.8336, 0.5218], ["Si", 0.4995, 0.3337, 0.5226], ["Si", 0.6663, 0.667, 0.5217], ["Si", 0.8332, 0.0002, 0.5217], ["Si", 0.6667, 0.1674, 0.5219], ["Si", 0.8329, 0.5003, 0.5219], ["Si", 0.9997, 0.8338, 0.5218], ["Si", 0.0, 0.3341, 0.5223], ["C", 0.1667, 0.5, 0.5088], ["C", 0.3333, 0.8333, 0.5088], ["C", 0.1667, 1.0, 0.5088], ["C", 0.3333, 0.3333, 0.5088], ["C", 0.5, 0.6667, 0.5088], ["C", 0.5, 0.1667, 0.5088], ["C", 0.6667, 0.5, 0.5088], ["C", 0.8333, 0.8333, 0.5088], ["C", 0.6667, 1.0, 0.5088], ["C", 0.8333, 0.3333, 0.5088], ["C", 0.0, 0.6667, 0.5088], ["C", 0.0, 0.1667, 0.5088], ["Si", 0.1667, 0.5, 0.4691], ["Si", 0.3333, 0.8333, 0.4691], ["Si", 0.1667, 1.0, 0.4691], ["Si", 0.3333, 0.3333, 0.4691], ["Si", 0.5, 0.6667, 0.4691], ["Si", 0.5, 0.1667, 0.4691], ["Si", 0.6667, 0.5, 0.4691], ["Si", 0.8333, 0.8333, 0.4691], ["Si", 0.6667, 1.0, 0.4691], ["Si", 0.8333, 0.3333, 0.4691], ["Si", 0.0, 0.6667, 0.4691], ["Si", 0.0, 0.1667, 0.4691], ["C", 0.1667, 0.6667, 0.4558], ["C", 0.3333, 0.0, 0.4558], ["C", 0.1667, 0.1667, 0.4558], ["C", 0.3333, 0.5, 0.4558], ["C", 0.5, 0.8333, 0.4558], ["C", 0.5, 0.3333, 0.4558], ["C", 0.6667, 0.6667, 0.4558], ["C", 0.8333, 0.0, 0.4558], ["C", 0.6667, 0.1667, 0.4558], ["C", 0.8333, 0.5, 0.4558], ["C", 0.0, 0.8333, 0.4558], ["C", 0.0, 0.3333, 0.4558], ["Si", 0.1667, 0.6667, 0.4163], ["Si", 0.3333, 0.0, 0.4163], ["Si", 0.1667, 0.1667, 0.4163], ["Si", 0.3333, 0.5, 0.4163], ["Si", 0.5, 0.8333, 0.4163], ["Si", 0.5, 0.3333, 0.4163], ["Si", 0.6667, 0.6667, 0.4163], ["Si", 0.8333, 0.0, 0.4163], ["Si", 0.6667, 0.1667, 0.4163], ["Si", 0.8333, 0.5, 0.4163], ["Si", 0.0, 0.8333, 0.4163], ["Si", 0.0, 0.3333, 0.4163], ["C", 1.0, 0.5, 0.4032], ["C", 0.1667, 0.8333, 0.4032], ["C", 0.0, 0.0, 0.4032], ["C", 0.1667, 0.3333, 0.4032], ["C", 0.3333, 0.6667, 0.4032], ["C", 0.3333, 0.1667, 0.4032], ["C", 0.5, 0.5, 0.4032], ["C", 0.6667, 0.8333, 0.4032], ["C", 0.5, 1.0, 0.4032], ["C", 0.6667, 0.3333, 0.4032], ["C", 0.8333, 0.6667, 0.4032], ["C", 0.8333, 0.1667, 0.4032], ["Si", 1.0, 0.5, 0.3635], ["Si", 0.1667, 0.8333, 0.3635], ["Si", 0.0, 0.0, 0.3635], ["Si", 0.1667, 0.3333, 0.3635], ["Si", 0.3333, 0.6667, 0.3635], ["Si", 0.3333, 0.1667, 0.3635], ["Si", 0.5, 0.5, 0.3635], ["Si", 0.6667, 0.8333, 0.3635], ["Si", 0.5, 1.0, 0.3635], ["Si", 0.6667, 0.3333, 0.3635], ["Si", 0.8333, 0.6667, 0.3635], ["Si", 0.8333, 0.1667, 0.3635], ["C", 0.1667, 0.6667, 0.3502], ["C", 0.3333, 0.0, 0.3502], ["C", 0.1667, 0.1667, 0.3502], ["C", 0.3333, 0.5, 0.3502], ["C", 0.5, 0.8333, 0.3502], ["C", 0.5, 0.3333, 0.3502], ["C", 0.6667, 0.6667, 0.3502], ["C", 0.8333, 0.0, 0.3502], ["C", 0.6667, 0.1667, 0.3502], ["C", 0.8333, 0.5, 0.3502], ["C", 0.0, 0.8333, 0.3502], ["C", 0.0, 0.3333, 0.3502], ["H", 0.1667, 0.6667, 0.3278], ["H", 0.3333, 0.0, 0.3278], ["H", 0.1667, 0.1667, 0.3278], ["H", 0.3333, 0.5, 0.3278], ["H", 0.5, 0.8333, 0.3278], ["H", 0.5, 0.3333, 0.3278], ["H", 0.6667, 0.6667, 0.3278], ["H", 0.8333, 0.0, 0.3278], ["H", 0.6667, 0.1667, 0.3278], ["H", 0.8333, 0.5, 0.3278], ["H", 0.0, 0.8333, 0.3278], ["H", 0.0, 0.3333, 0.3278], ["Si", 0.9995, 0.5038, 0.9992], ["Si", 0.1699, 0.837, 0.9994], ["Si", 0.002, 0.0062, 0.0008], ["Si", 0.1712, 0.3367, 0.0008], ["Si", 0.3359, 0.6661, 0.999], ["Si", 0.331, 0.1681, 0.0003], ["Si", 0.5028, 0.5018, 0.0024], ["Si", 0.6719, 0.8379, 0.0005], ["Si", 0.4993, 0.0042, 0.9997], ["Si", 0.6701, 0.3348, 0.0009], ["Si", 0.8329, 0.6655, 0.0005], ["Si", 0.8314, 0.1671, 0.0006], ["C", 0.1693, 0.6685, 0.0118], ["C", 0.3339, 0.0028, 0.0133], ["C", 0.1678, 0.1695, 0.0141], ["C", 0.3358, 0.5029, 0.014], ["C", 0.5009, 0.8357, 0.0116], ["C", 0.5012, 0.3332, 0.0129], ["C", 0.6686, 0.6697, 0.0136], ["C", 0.8355, 0.0035, 0.014], ["C", 0.6661, 0.1671, 0.0136], ["C", 0.8344, 0.501, 0.0141], ["C", 0.0011, 0.8358, 0.012], ["C", 0.001, 0.3359, 0.0118], ["Si", 0.1672, 0.6669, 0.0522], ["Si", 0.3334, 0.0004, 0.0528], ["Si", 0.1667, 0.167, 0.0532], ["Si", 0.3335, 0.5007, 0.0532], ["Si", 0.4998, 0.8337, 0.0523], ["Si", 0.5001, 0.3329, 0.0529], ["Si", 0.6672, 0.6674, 0.0531], ["Si", 0.8338, 0.0007, 0.0532], ["Si", 0.6664, 0.1665, 0.0531], ["Si", 0.8336, 0.5, 0.0531], ["Si", 0.0003, 0.8338, 0.0524], ["Si", 1.0, 0.3338, 0.0524], ["C", 0.1667, 0.5, 0.0659], ["C", 0.3333, 0.8333, 0.0659], ["C", 0.1667, 1.0, 0.0659], ["C", 0.3333, 0.3333, 0.0659], ["C", 0.5, 0.6667, 0.0659], ["C", 0.5, 0.1667, 0.0659], ["C", 0.6667, 0.5, 0.0659], ["C", 0.8333, 0.8333, 0.0659], ["C", 0.6667, 1.0, 0.0659], ["C", 0.8333, 0.3333, 0.0659], ["C", 0.0, 0.6667, 0.0659], ["C", 0.0, 0.1667, 0.0659], ["Si", 0.1667, 0.5, 0.1056], ["Si", 0.3333, 0.8333, 0.1056], ["Si", 0.1667, 1.0, 0.1056], ["Si", 0.3333, 0.3333, 0.1056], ["Si", 0.5, 0.6667, 0.1056], ["Si", 0.5, 0.1667, 0.1056], ["Si", 0.6667, 0.5, 0.1056], ["Si", 0.8333, 0.8333, 0.1056], ["Si", 0.6667, 1.0, 0.1056], ["Si", 0.8333, 0.3333, 0.1056], ["Si", 0.0, 0.6667, 0.1056], ["Si", 0.0, 0.1667, 0.1056], ["C", 0.1667, 0.6667, 0.1188], ["C", 0.3333, 0.0, 0.1188], ["C", 0.1667, 0.1667, 0.1188], ["C", 0.3333, 0.5, 0.1188], ["C", 0.5, 0.8333, 0.1188], ["C", 0.5, 0.3333, 0.1188], ["C", 0.6667, 0.6667, 0.1188], ["C", 0.8333, 0.0, 0.1188], ["C", 0.6667, 0.1667, 0.1188], ["C", 0.8333, 0.5, 0.1188], ["C", 0.0, 0.8333, 0.1188], ["C", 0.0, 0.3333, 0.1188], ["Si", 0.1667, 0.6667, 0.1584], ["Si", 0.3333, 0.0, 0.1584], ["Si", 0.1667, 0.1667, 0.1584], ["Si", 0.3333, 0.5, 0.1584], ["Si", 0.5, 0.8333, 0.1584], ["Si", 0.5, 0.3333, 0.1584], ["Si", 0.6667, 0.6667, 0.1584], ["Si", 0.8333, 0.0, 0.1584], ["Si", 0.6667, 0.1667, 0.1584], ["Si", 0.8333, 0.5, 0.1584], ["Si", 0.0, 0.8333, 0.1584], ["Si", 0.0, 0.3333, 0.1584], ["C", 1.0, 0.5, 0.1715], ["C", 0.1667, 0.8333, 0.1715], ["C", 0.0, 0.0, 0.1715], ["C", 0.1667, 0.3333, 0.1715], ["C", 0.3333, 0.6667, 0.1715], ["C", 0.3333, 0.1667, 0.1715], ["C", 0.5, 0.5, 0.1715], ["C", 0.6667, 0.8333, 0.1715], ["C", 0.5, 1.0, 0.1715], ["C", 0.6667, 0.3333, 0.1715], ["C", 0.8333, 0.6667, 0.1715], ["C", 0.8333, 0.1667, 0.1715], ["Si", 1.0, 0.5, 0.2112], ["Si", 0.1667, 0.8333, 0.2112], ["Si", 0.0, 0.0, 0.2112], ["Si", 0.1667, 0.3333, 0.2112], ["Si", 0.3333, 0.6667, 0.2112], ["Si", 0.3333, 0.1667, 0.2112], ["Si", 0.5, 0.5, 0.2112], ["Si", 0.6667, 0.8333, 0.2112], ["Si", 0.5, 1.0, 0.2112], ["Si", 0.6667, 0.3333, 0.2112], ["Si", 0.8333, 0.6667, 0.2112], ["Si", 0.8333, 0.1667, 0.2112], ["C", 0.1667, 0.6667, 0.2244], ["C", 0.3333, 0.0, 0.2244], ["C", 0.1667, 0.1667, 0.2244], ["C", 0.3333, 0.5, 0.2244], ["C", 0.5, 0.8333, 0.2244], ["C", 0.5, 0.3333, 0.2244], ["C", 0.6667, 0.6667, 0.2244], ["C", 0.8333, 0.0, 0.2244], ["C", 0.6667, 0.1667, 0.2244], ["C", 0.8333, 0.5, 0.2244], ["C", 0.0, 0.8333, 0.2244], ["C", 0.0, 0.3333, 0.2244], ["H", 0.1667, 0.6667, 0.2469], ["H", 0.3333, 0.0, 0.2469], ["H", 0.1667, 0.1667, 0.2469], ["H", 0.3333, 0.5, 0.2469], ["H", 0.5, 0.8333, 0.2469], ["H", 0.5, 0.3333, 0.2469], ["H", 0.6667, 0.6667, 0.2469], ["H", 0.8333, 0.0, 0.2469], ["H", 0.6667, 0.1667, 0.2469], ["H", 0.8333, 0.5, 0.2469], ["H", 0.0, 0.8333, 0.2469], ["H", 0.0, 0.3333, 0.2469], ["O", 0.4617, 0.4977, 0.7374], ["O", 0.9859, 0.5133, 0.9651], ["Ta", 0.4041, 0.5402, 0.9406], ["Ta", 0.3171, 0.978, 0.9363], ["Ta", 0.6815, 0.5487, 0.7596], ["Ba", 0.0733, 0.6629, 0.7981], ["O", 0.3502, 0.6577, 0.7029], ["Ta", 0.3654, 0.5436, 0.7822], ["O", 0.9303, 0.4313, 0.8304], ["O", 0.257, 0.8397, 0.7378], ["O", 0.6606, 0.4855, 0.9212], ["Ta", 0.0201, 0.8512, 0.6348], ["O", 0.0485, 0.8865, 0.7508], ["O", 0.1896, 0.139, 0.7184], ["O", 0.069, 0.6194, 0.6946], ["O", 0.836, 0.1522, 0.6083], ["O", 0.2051, 0.0542, 0.9185], ["O", 0.5779, 0.2822, 0.815], ["O", 0.8235, 0.8379, 0.65], ["O", 0.0041, 0.0325, 0.9662], ["Ta", 0.0655, 0.2036, 0.6994], ["O", 0.3113, 0.1622, 0.966], ["O", 0.0055, 0.533, 0.7435], ["O", 0.1203, 0.971, 0.6629], ["O", 0.6959, 0.8546, 0.9666], ["O", 0.3003, 0.3738, 0.6833], ["O", 0.6543, 0.4904, 0.6495], ["O", 0.9553, 0.0229, 0.8572], ["O", 0.7486, 0.687, 0.8648], ["O", 0.686, 0.3415, 0.6092], ["Ba", 0.1677, 0.4982, 0.6487], ["O", 0.3382, 0.7023, 0.6088], ["O", 0.3609, 0.8777, 0.6592], ["Ba", 0.0788, 0.265, 0.8263], ["O", 0.8231, 0.6443, 0.9667], ["O", 0.8224, 0.6662, 0.6089], ["Ba", 0.4002, 0.0639, 0.8612], ["O", 0.0136, 0.8371, 0.8249], ["O", 0.5179, 0.5336, 0.609], ["O", 0.6694, 0.9851, 0.6536], ["O", 0.9999, 0.1566, 0.9226], ["O", 0.3013, 0.3683, 0.9189], ["O", 0.5787, 0.0307, 0.7661], ["Ta", 0.6339, 0.654, 0.6395], ["O", 0.9802, 0.9884, 0.6093], ["Ta", 0.844, 0.518, 0.9395], ["O", 0.4771, 0.6804, 0.6503], ["O", 0.9067, 0.0643, 0.7149], ["O", 0.4961, 0.0213, 0.9649], ["O", 0.5035, 0.5026, 0.9676], ["O", 0.1498, 0.841, 0.6088], ["O", 0.3193, 0.094, 0.7756], ["O", 0.9179, 0.6657, 0.9123], ["O", 0.5707, 0.3135, 0.76], ["O", 0.953, 0.6731, 0.6532], ["Ta", 0.4078, 0.2779, 0.7967], ["O", 0.1944, 0.3432, 0.9667], ["O", 0.0492, 0.3669, 0.7066], ["Ta", 0.7443, 0.2784, 0.8288], ["O", 0.4289, 0.0965, 0.7177], ["O", 0.8315, 0.859, 0.9168], ["Ta", 0.6653, 0.1786, 0.9369], ["O", 0.4858, 0.9309, 0.8251], ["Ta", 0.7371, 0.6671, 0.9033], ["Ta", 0.894, 0.4485, 0.7102], ["O", 0.7567, 0.248, 0.7216], ["Ba", 0.8785, 0.8075, 0.7068], ["Ta", 0.8211, 0.4844, 0.6361], ["O", 0.7465, 0.8798, 0.8135], ["O", 0.5067, 0.0026, 0.6083], ["Ta", 0.6097, 0.936, 0.7993], ["O", 0.7678, 0.5137, 0.7217], ["O", 0.5469, 0.6561, 0.9157], ["Ta", 0.8262, 0.998, 0.9394], ["O", 0.6905, 0.0301, 0.9202], ["O", 0.2497, 0.5708, 0.7554], ["O", 0.3306, 0.1653, 0.6102], ["O", 0.4972, 0.1475, 0.9196], ["O", 0.8176, 0.5677, 0.7838], ["O", 0.1877, 0.851, 0.9654], ["O", 0.6832, 0.3318, 0.9663], ["Ta", 0.5847, 0.1685, 0.7417], ["O", 0.2673, 0.5388, 0.8132], ["Ta", 0.2287, 0.0148, 0.7412], ["Ta", 0.8666, 0.8542, 0.839], ["O", 0.9881, 0.1574, 0.6609], ["Ta", 0.1981, 0.6552, 0.7256], ["Ta", 0.8423, 0.0302, 0.6361], ["O", 0.6802, 0.2082, 0.8634], ["Ta", 0.1742, 0.1903, 0.9383], ["O", 0.7287, 0.7289, 0.7503], ["O", 0.7742, 0.1417, 0.8088], ["O", 0.2643, 0.3249, 0.7825], ["O", 0.5025, 0.7496, 0.783], ["O", 0.3141, 0.2215, 0.8301], ["O", 0.346, 0.6489, 0.9641], ["Ba", 0.4048, 0.1627, 0.6574], ["O", 0.844, 0.3942, 0.6677], ["O", 0.9779, 0.5044, 0.61], ["O", 0.6688, 0.8364, 0.6094], ["O", 0.8097, 0.1515, 0.9661], ["Ta", 0.475, 0.8558, 0.6355], ["O", 0.3079, 0.8611, 0.9097], ["O", 0.5287, 0.4976, 0.7911], ["Ta", 0.4379, 0.5417, 0.7015], ["O", 0.1623, 0.3455, 0.61], ["O", 0.6187, 0.6345, 0.6842], ["O", 0.8165, 0.3435, 0.9207]]}, "structure_after_r2scan": {"lattice_angstrom": [[9.228, 5.328, 0.0], [-9.228, 5.328, 0.0], [0.0, 0.0, 47.687]], "sites_fractional": [["Si", 0.9979, 0.499, 0.5748], ["Si", 0.165, 0.8348, 0.5744], ["Si", 0.9982, 0.9986, 0.5738], ["Si", 0.1657, 0.332, 0.576], ["Si", 0.3327, 0.668, 0.5746], ["Si", 0.332, 0.1661, 0.5765], ["Si", 0.4998, 0.5007, 0.5745], ["Si", 0.6656, 0.8314, 0.5737], ["Si", 0.4989, 0.9992, 0.5743], ["Si", 0.6678, 0.3325, 0.5748], ["Si", 0.8307, 0.665, 0.574], ["Si", 0.8332, 0.1652, 0.5735], ["C", 0.1647, 0.6665, 0.5622], ["C", 0.3326, 0.9994, 0.5618], ["C", 0.1652, 0.1651, 0.562], ["C", 0.333, 0.5006, 0.562], ["C", 0.5001, 0.8331, 0.5612], ["C", 0.5003, 0.3333, 0.5624], ["C", 0.6663, 0.6664, 0.561], ["C", 0.8321, 0.9983, 0.5609], ["C", 0.6659, 0.1657, 0.5616], ["C", 0.8326, 0.5, 0.5613], ["C", 0.9978, 0.8319, 0.5612], ["C", 0.9987, 0.3334, 0.5617], ["Si", 0.1662, 0.6665, 0.5222], ["Si", 0.333, 0.9999, 0.5222], ["Si", 0.1665, 0.1663, 0.5224], ["Si", 0.3332, 0.4999, 0.5223], ["Si", 0.5, 0.8331, 0.5218], ["Si", 0.4998, 0.3331, 0.5225], ["Si", 0.6665, 0.6665, 0.5216], ["Si", 0.8332, 0.9997, 0.5216], ["Si", 0.6663, 0.1666, 0.5219], ["Si", 0.8331, 0.4999, 0.5219], ["Si", 0.9997, 0.8331, 0.5217], ["Si", 0.9998, 0.3334, 0.5222], ["C", 0.1667, 0.5, 0.5088], ["C", 0.3333, 0.8333, 0.5088], ["C", 0.1667, 1.0, 0.5088], ["C", 0.3333, 0.3333, 0.5088], ["C", 0.5, 0.6667, 0.5088], ["C", 0.5, 0.1667, 0.5088], ["C", 0.6667, 0.5, 0.5088], ["C", 0.8333, 0.8333, 0.5088], ["C", 0.6667, 1.0, 0.5088], ["C", 0.8333, 0.3333, 0.5088], ["C", 0.0, 0.6667, 0.5088], ["C", 0.0, 0.1667, 0.5088], ["Si", 0.1667, 0.5, 0.4691], ["Si", 0.3333, 0.8333, 0.4691], ["Si", 0.1667, 1.0, 0.4691], ["Si", 0.3333, 0.3333, 0.4691], ["Si", 0.5, 0.6667, 0.4691], ["Si", 0.5, 0.1667, 0.4691], ["Si", 0.6667, 0.5, 0.4691], ["Si", 0.8333, 0.8333, 0.4691], ["Si", 0.6667, 1.0, 0.4691], ["Si", 0.8333, 0.3333, 0.4691], ["Si", 0.0, 0.6667, 0.4691], ["Si", 0.0, 0.1667, 0.4691], ["C", 0.1667, 0.6667, 0.4558], ["C", 0.3333, 0.0, 0.4558], ["C", 0.1667, 0.1667, 0.4558], ["C", 0.3333, 0.5, 0.4558], ["C", 0.5, 0.8333, 0.4558], ["C", 0.5, 0.3333, 0.4558], ["C", 0.6667, 0.6667, 0.4558], ["C", 0.8333, 0.0, 0.4558], ["C", 0.6667, 0.1667, 0.4558], ["C", 0.8333, 0.5, 0.4558], ["C", 0.0, 0.8333, 0.4558], ["C", 0.0, 0.3333, 0.4558], ["Si", 0.1667, 0.6667, 0.4163], ["Si", 0.3333, 0.0, 0.4163], ["Si", 0.1667, 0.1667, 0.4163], ["Si", 0.3333, 0.5, 0.4163], ["Si", 0.5, 0.8333, 0.4163], ["Si", 0.5, 0.3333, 0.4163], ["Si", 0.6667, 0.6667, 0.4163], ["Si", 0.8333, 0.0, 0.4163], ["Si", 0.6667, 0.1667, 0.4163], ["Si", 0.8333, 0.5, 0.4163], ["Si", 0.0, 0.8333, 0.4163], ["Si", 0.0, 0.3333, 0.4163], ["C", 1.0, 0.5, 0.4032], ["C", 0.1667, 0.8333, 0.4032], ["C", 0.0, 0.0, 0.4032], ["C", 0.1667, 0.3333, 0.4032], ["C", 0.3333, 0.6667, 0.4032], ["C", 0.3333, 0.1667, 0.4032], ["C", 0.5, 0.5, 0.4032], ["C", 0.6667, 0.8333, 0.4032], ["C", 0.5, 1.0, 0.4032], ["C", 0.6667, 0.3333, 0.4032], ["C", 0.8333, 0.6667, 0.4032], ["C", 0.8333, 0.1667, 0.4032], ["Si", 1.0, 0.5, 0.3635], ["Si", 0.1667, 0.8333, 0.3635], ["Si", 0.0, 0.0, 0.3635], ["Si", 0.1667, 0.3333, 0.3635], ["Si", 0.3333, 0.6667, 0.3635], ["Si", 0.3333, 0.1667, 0.3635], ["Si", 0.5, 0.5, 0.3635], ["Si", 0.6667, 0.8333, 0.3635], ["Si", 0.5, 1.0, 0.3635], ["Si", 0.6667, 0.3333, 0.3635], ["Si", 0.8333, 0.6667, 0.3635], ["Si", 0.8333, 0.1667, 0.3635], ["C", 0.1667, 0.6667, 0.3502], ["C", 0.3333, 0.0, 0.3502], ["C", 0.1667, 0.1667, 0.3502], ["C", 0.3333, 0.5, 0.3502], ["C", 0.5, 0.8333, 0.3502], ["C", 0.5, 0.3333, 0.3502], ["C", 0.6667, 0.6667, 0.3502], ["C", 0.8333, 0.0, 0.3502], ["C", 0.6667, 0.1667, 0.3502], ["C", 0.8333, 0.5, 0.3502], ["C", 0.0, 0.8333, 0.3502], ["C", 0.0, 0.3333, 0.3502], ["H", 0.1667, 0.6667, 0.3278], ["H", 0.3333, 0.0, 0.3278], ["H", 0.1667, 0.1667, 0.3278], ["H", 0.3333, 0.5, 0.3278], ["H", 0.5, 0.8333, 0.3278], ["H", 0.5, 0.3333, 0.3278], ["H", 0.6667, 0.6667, 0.3278], ["H", 0.8333, 0.0, 0.3278], ["H", 0.6667, 0.1667, 0.3278], ["H", 0.8333, 0.5, 0.3278], ["H", 0.0, 0.8333, 0.3278], ["H", 0.0, 0.3333, 0.3278], ["Si", 0.9989, 0.5019, 0.999], ["Si", 0.1695, 0.8352, 0.9993], ["Si", 0.0007, 0.0038, 0.0007], ["Si", 0.1704, 0.3348, 0.0006], ["Si", 0.3343, 0.6642, 0.999], ["Si", 0.3301, 0.1657, 0.0002], ["Si", 0.5019, 0.5002, 0.0021], ["Si", 0.671, 0.8357, 0.0004], ["Si", 0.4986, 0.0023, 0.9998], ["Si", 0.6693, 0.3329, 0.0009], ["Si", 0.8322, 0.6638, 0.0004], ["Si", 0.8306, 0.1648, 0.0004], ["C", 0.1683, 0.6668, 0.0119], ["C", 0.3333, 0.0011, 0.0134], ["C", 0.1667, 0.1677, 0.014], ["C", 0.335, 0.501, 0.0139], ["C", 0.5003, 0.834, 0.0116], ["C", 0.5005, 0.3319, 0.0128], ["C", 0.6678, 0.6678, 0.0135], ["C", 0.8345, 0.0016, 0.014], ["C", 0.6658, 0.1656, 0.0136], ["C", 0.8338, 0.4994, 0.014], ["C", 0.0006, 0.8342, 0.0119], ["C", 0.0004, 0.3341, 0.0116], ["Si", 0.167, 0.6666, 0.0522], ["Si", 0.3333, 0.0002, 0.0528], ["Si", 0.1665, 0.1667, 0.0531], ["Si", 0.3334, 0.5003, 0.0532], ["Si", 0.4997, 0.8333, 0.0522], ["Si", 0.5, 0.3326, 0.0528], ["Si", 0.667, 0.667, 0.053], ["Si", 0.8336, 0.0004, 0.0531], ["Si", 0.6663, 0.1662, 0.053], ["Si", 0.8335, 0.4997, 0.053], ["Si", 0.0002, 0.8335, 0.0524], ["Si", 0.9999, 0.3334, 0.0523], ["C", 0.1667, 0.5, 0.0659], ["C", 0.3333, 0.8333, 0.0659], ["C", 0.1667, 1.0, 0.0659], ["C", 0.3333, 0.3333, 0.0659], ["C", 0.5, 0.6667, 0.0659], ["C", 0.5, 0.1667, 0.0659], ["C", 0.6667, 0.5, 0.0659], ["C", 0.8333, 0.8333, 0.0659], ["C", 0.6667, 1.0, 0.0659], ["C", 0.8333, 0.3333, 0.0659], ["C", 0.0, 0.6667, 0.0659], ["C", 0.0, 0.1667, 0.0659], ["Si", 0.1667, 0.5, 0.1056], ["Si", 0.3333, 0.8333, 0.1056], ["Si", 0.1667, 1.0, 0.1056], ["Si", 0.3333, 0.3333, 0.1056], ["Si", 0.5, 0.6667, 0.1056], ["Si", 0.5, 0.1667, 0.1056], ["Si", 0.6667, 0.5, 0.1056], ["Si", 0.8333, 0.8333, 0.1056], ["Si", 0.6667, 1.0, 0.1056], ["Si", 0.8333, 0.3333, 0.1056], ["Si", 0.0, 0.6667, 0.1056], ["Si", 0.0, 0.1667, 0.1056], ["C", 0.1667, 0.6667, 0.1188], ["C", 0.3333, 0.0, 0.1188], ["C", 0.1667, 0.1667, 0.1188], ["C", 0.3333, 0.5, 0.1188], ["C", 0.5, 0.8333, 0.1188], ["C", 0.5, 0.3333, 0.1188], ["C", 0.6667, 0.6667, 0.1188], ["C", 0.8333, 0.0, 0.1188], ["C", 0.6667, 0.1667, 0.1188], ["C", 0.8333, 0.5, 0.1188], ["C", 0.0, 0.8333, 0.1188], ["C", 0.0, 0.3333, 0.1188], ["Si", 0.1667, 0.6667, 0.1584], ["Si", 0.3333, 0.0, 0.1584], ["Si", 0.1667, 0.1667, 0.1584], ["Si", 0.3333, 0.5, 0.1584], ["Si", 0.5, 0.8333, 0.1584], ["Si", 0.5, 0.3333, 0.1584], ["Si", 0.6667, 0.6667, 0.1584], ["Si", 0.8333, 0.0, 0.1584], ["Si", 0.6667, 0.1667, 0.1584], ["Si", 0.8333, 0.5, 0.1584], ["Si", 0.0, 0.8333, 0.1584], ["Si", 0.0, 0.3333, 0.1584], ["C", 1.0, 0.5, 0.1715], ["C", 0.1667, 0.8333, 0.1715], ["C", 0.0, 0.0, 0.1715], ["C", 0.1667, 0.3333, 0.1715], ["C", 0.3333, 0.6667, 0.1715], ["C", 0.3333, 0.1667, 0.1715], ["C", 0.5, 0.5, 0.1715], ["C", 0.6667, 0.8333, 0.1715], ["C", 0.5, 1.0, 0.1715], ["C", 0.6667, 0.3333, 0.1715], ["C", 0.8333, 0.6667, 0.1715], ["C", 0.8333, 0.1667, 0.1715], ["Si", 1.0, 0.5, 0.2112], ["Si", 0.1667, 0.8333, 0.2112], ["Si", 0.0, 0.0, 0.2112], ["Si", 0.1667, 0.3333, 0.2112], ["Si", 0.3333, 0.6667, 0.2112], ["Si", 0.3333, 0.1667, 0.2112], ["Si", 0.5, 0.5, 0.2112], ["Si", 0.6667, 0.8333, 0.2112], ["Si", 0.5, 1.0, 0.2112], ["Si", 0.6667, 0.3333, 0.2112], ["Si", 0.8333, 0.6667, 0.2112], ["Si", 0.8333, 0.1667, 0.2112], ["C", 0.1667, 0.6667, 0.2244], ["C", 0.3333, 0.0, 0.2244], ["C", 0.1667, 0.1667, 0.2244], ["C", 0.3333, 0.5, 0.2244], ["C", 0.5, 0.8333, 0.2244], ["C", 0.5, 0.3333, 0.2244], ["C", 0.6667, 0.6667, 0.2244], ["C", 0.8333, 0.0, 0.2244], ["C", 0.6667, 0.1667, 0.2244], ["C", 0.8333, 0.5, 0.2244], ["C", 0.0, 0.8333, 0.2244], ["C", 0.0, 0.3333, 0.2244], ["H", 0.1667, 0.6667, 0.2469], ["H", 0.3333, 0.0, 0.2469], ["H", 0.1667, 0.1667, 0.2469], ["H", 0.3333, 0.5, 0.2469], ["H", 0.5, 0.8333, 0.2469], ["H", 0.5, 0.3333, 0.2469], ["H", 0.6667, 0.6667, 0.2469], ["H", 0.8333, 0.0, 0.2469], ["H", 0.6667, 0.1667, 0.2469], ["H", 0.8333, 0.5, 0.2469], ["H", 0.0, 0.8333, 0.2469], ["H", 0.0, 0.3333, 0.2469], ["O", 0.4773, 0.4345, 0.7379], ["O", 0.9861, 0.5098, 0.9649], ["Ta", 0.3927, 0.5299, 0.9412], ["Ta", 0.3176, 0.9718, 0.9361], ["Ta", 0.6904, 0.4603, 0.7603], ["Ba", 0.0851, 0.59, 0.7974], ["O", 0.3439, 0.5917, 0.7019], ["Ta", 0.3778, 0.4699, 0.7804], ["O", 0.9521, 0.3594, 0.827], ["O", 0.2619, 0.7647, 0.7417], ["O", 0.6546, 0.4772, 0.9232], ["Ta", 0.0163, 0.8449, 0.6354], ["O", 0.0507, 0.8111, 0.7437], ["O", 0.2014, 0.0837, 0.7183], ["O", 0.0725, 0.559, 0.6955], ["O", 0.833, 0.1462, 0.608], ["O", 0.2007, 0.0434, 0.9188], ["O", 0.5734, 0.1943, 0.8129], ["O", 0.8178, 0.8217, 0.6501], ["O", 0.0017, 0.0278, 0.9661], ["Ta", 0.0743, 0.133, 0.6943], ["O", 0.3104, 0.1575, 0.9658], ["O", 0.0059, 0.4508, 0.7429], ["O", 0.1104, 0.9775, 0.6636], ["O", 0.6941, 0.8487, 0.9664], ["O", 0.3114, 0.3152, 0.6818], ["O", 0.6685, 0.483, 0.6495], ["O", 0.968, 0.9557, 0.8543], ["O", 0.7265, 0.6414, 0.8651], ["O", 0.6922, 0.3373, 0.609], ["Ba", 0.1757, 0.4697, 0.649], ["O", 0.3369, 0.6889, 0.6086], ["O", 0.3491, 0.8556, 0.6586], ["Ba", 0.0884, 0.1974, 0.8243], ["O", 0.8241, 0.6438, 0.9666], ["O", 0.8264, 0.6629, 0.6093], ["Ba", 0.4287, 0.003, 0.8588], ["O", 0.9979, 0.7383, 0.825], ["O", 0.5189, 0.522, 0.6087], ["O", 0.6614, 0.977, 0.6533], ["O", 0.9972, 0.1459, 0.9218], ["O", 0.2969, 0.3575, 0.9188], ["O", 0.5882, 0.9529, 0.7617], ["Ta", 0.6349, 0.6389, 0.6389], ["O", 0.9742, 0.9754, 0.6089], ["Ta", 0.843, 0.5151, 0.9397], ["O", 0.4859, 0.6748, 0.6499], ["O", 0.9155, 0.9915, 0.7089], ["O", 0.4954, 0.019, 0.965], ["O", 0.5013, 0.5004, 0.9672], ["O", 0.1472, 0.8414, 0.609], ["O", 0.3047, 0.0121, 0.7751], ["O", 0.9097, 0.657, 0.9119], ["O", 0.563, 0.2233, 0.7568], ["O", 0.9632, 0.6659, 0.6534], ["Ta", 0.4056, 0.1945, 0.7958], ["O", 0.195, 0.3412, 0.9663], ["O", 0.0497, 0.2938, 0.704], ["Ta", 0.7609, 0.2176, 0.8231], ["O", 0.4207, 0.0087, 0.7152], ["O", 0.8195, 0.848, 0.9156], ["Ta", 0.666, 0.1746, 0.9373], ["O", 0.4953, 0.856, 0.8219], ["Ta", 0.7224, 0.6515, 0.9034], ["Ta", 0.8998, 0.3752, 0.7084], ["O", 0.7499, 0.1715, 0.7149], ["Ba", 0.8635, 0.727, 0.7058], ["Ta", 0.8327, 0.4736, 0.636], ["O", 0.7622, 0.8165, 0.8098], ["O", 0.5006, 0.992, 0.6087], ["Ta", 0.619, 0.8649, 0.7957], ["O", 0.7698, 0.4346, 0.7219], ["O", 0.5336, 0.6422, 0.9154], ["Ta", 0.8233, 0.9888, 0.9388], ["O", 0.6896, 0.0256, 0.9201], ["O", 0.2564, 0.4891, 0.7536], ["O", 0.3332, 0.1626, 0.6097], ["O", 0.4981, 0.1378, 0.9188], ["O", 0.8146, 0.4515, 0.7849], ["O", 0.1875, 0.8471, 0.9653], ["O", 0.683, 0.3284, 0.9663], ["Ta", 0.5847, 0.086, 0.7371], ["O", 0.2824, 0.4715, 0.8115], ["Ta", 0.2331, 0.9489, 0.7387], ["Ta", 0.8669, 0.7843, 0.8375], ["O", 0.9837, 0.1368, 0.6575], ["Ta", 0.1978, 0.5855, 0.7268], ["Ta", 0.831, 0.0158, 0.6347], ["O", 0.7052, 0.1449, 0.8578], ["Ta", 0.1714, 0.181, 0.9382], ["O", 0.7522, 0.6465, 0.754], ["O", 0.7826, 0.0749, 0.8041], ["O", 0.2697, 0.2514, 0.7813], ["O", 0.5178, 0.676, 0.78], ["O", 0.3144, 0.1414, 0.8294], ["O", 0.3408, 0.6453, 0.9642], ["Ba", 0.4191, 0.1457, 0.6542], ["O", 0.852, 0.369, 0.6658], ["O", 0.9861, 0.5005, 0.6096], ["O", 0.6677, 0.8293, 0.6089], ["O", 0.8087, 0.1472, 0.9659], ["Ta", 0.4701, 0.8409, 0.6354], ["O", 0.3098, 0.8495, 0.9107], ["O", 0.5344, 0.4141, 0.7906], ["Ta", 0.4328, 0.4771, 0.7031], ["O", 0.1626, 0.3334, 0.609], ["O", 0.6012, 0.5937, 0.6841], ["O", 0.8128, 0.3395, 0.9203]]}, "definitions": "The barrier for holes is the channel's valence edge less the insulator's, and that for electrons is the insulator's conduction edge less the channel's. By our own rule, the glass's valence edge passes over one filled level for every 20 anions, which in oxides usually puts it 0.2 to 0.7 eV under the highest, and with nitrogen can put it further. Its conduction edge passes over up to as many empty levels that are spread over fewer than ten atoms.", "run_times": ["r²SCAN and HSE06 on the channel's crystal (8 atoms): 8 s on 16 vCPUs (Intel Xeon).", "melt, quench and vibrations of the glass with PET-MAD, 6 runs (96 atoms): 2,279 to 2,693 s each on 4 vCPUs (AMD EPYC).", "r²SCAN relaxation of the glass in the DFT code, 6 runs (96 atoms): 522 to 779 s each on 16 vCPUs (AMD EPYC, Intel Xeon).", "levels of the glass in the DFT code, once with HSE06 and twice with dielectric-dependent PBE0, 6 runs (96 atoms): 203 to 395 s each on 16 vCPUs (AMD EPYC).", "melt and quench of the insulator on the channel with PET-MAD, 10 runs (276 atoms): 1,232 to 2,507 s each on 16 vCPUs (AMD EPYC).", "r²SCAN relaxation of the stack in the DFT code, 10 runs (372 atoms): 193 to 545 s each on 16 vCPUs (AMD EPYC, Intel Xeon)."]}